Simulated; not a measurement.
{"case": "Bi in place of Si at the interface of WSi₂(110) on Si(001)", "method": "The results below are calculated by density functional theory, and not measured. Each follows the name of its functional. The learned potential PET-MAD relaxed 253 starting structures. From its lowest, undistorted sites and displacements of the best, r²SCAN in our DFT code (PAW, 500 eV, Gaussian smearing of 0.1 eV) relaxed 24 to 0.02 eV/Å on a shifted 3×2 k-mesh, and gave the listed sites' values on 6×4. The slab has a dipole correction. Its two ends are held, at the distance that PET-MAD's relaxation or else the clean cell gave, unless r²SCAN's stress across it was over 0.3 GPa and so reset that. HSE06, also in our DFT code, ran on the whole cell at r²SCAN's structures. Its value is its difference from r²SCAN on 3×2, added to r²SCAN's. Taking that on 2×1 instead moves the energies and shifts that are given by up to 0.03 eV. Band edges are the bulk crystal's in the same functional, placed in the cell by the potential at its atoms. For the lower density, only each region's lowest site, and any undistorted rival of a distorted one, were relaxed again by r²SCAN in a wider cell, with spin where they had it and values on 2×3. The meshes leave a change of under about 0.03 eV between the densities unresolved. A site has spin only where a moment is given. Nothing has spin–orbit coupling.", "check_against_measurements": "This method failed its check against measurements: r²SCAN missed 14 segregation and partition energies at silicides and germanides by 0.46 eV (root mean square), against 0.28 eV for guessing zero, though nearly all of those rest on one study each and about half weren't at equilibrium. Its shifts at the lowest site missed 22 measured changes in the effective barrier, mostly at unknown densities of dopant, by 0.26 eV, against 0.29 eV for guessing no change, and had the right sign for only 11 of the 15 that were 0.1 eV or more. No measurement tested the segregation energy from the semiconductor's interior, which site is lowest, the barriers themselves, or any value in HSE06 or at the lower density.", "numerical_checks": "In 24 cases at contacts, r²SCAN single points in VASP came within 0.08 eV of our DFT code's for one segregation energy each and any shift, and a finer k-mesh moved those by up to 0.04 eV. A longer search found no lower site for that energy but for a form of Se in Si that only a dense sheet can take. A slab thinner by a fifth moved four dopants' energies at one contact by up to 0.07 eV from the semiconductor's interior and 0.13 eV from the metal's.", "limits": "This is one ordered interface at 0 K, with one dopant atom in each cell. It has no steps, dislocations, vacancies, clusters or second phases, which can dominate a real sample, and nothing tests whether so much of the dopant would dissolve.", "interface": "Calculated figures here are r²SCAN's, unless another method is named. WSi₂ (C11b, space group I4/mmm, with a = 3.21 and c = 7.80 Å before straining) is laid with its (110) face on Si(001), and its [1 −1 1] direction along the semiconductor's [1 1 0]. The semiconductor has r²SCAN's own lattice, and the contact is strained to fit it, by +2.3% along that direction and −1.9% across it, with a shear strain of 0.3%. This orientation was picked because it fits a small cell, and needn't be the one in which a real film grows. The Si ends in a plane of 6 Si, with 2 bonds between those atoms. The next plane has 1 Si, and the one over it 10 Si and 5 W. At the interface, 1 Si lies off the contact's own sites, and is counted with it. The bonds from the semiconductor to the contact, up to 1.2 times the sum of the covalent radii, are 6 Si–W of 2.44 to 2.66 Å and 4 Si–Si of 2.41 to 2.55 Å. The slab has 29 Å of the semiconductor under 16 Å of the contact. The contact's far face is held on the strained crystal's sites, and is bare. Hydrogen closes every bond of the semiconductor's far face. The learned potential PET-MAD searched over where each crystal ends and how the two lie, with single atoms of W and Si added or removed, and r²SCAN relaxed 10 of its lowest structures. The lowest of those was taken. Short anneals with that potential then found no lower arrangement of the same atoms. The search may have missed a lower structure, and kept only abrupt ones, so any mixing or further reaction of the two crystals is left out. The structure wasn't compared with a measured one.", "definitions": "The segregation energy is that of the cell with Bi on the lowest site found at the interface, less that with it on the lowest found in one side's interior, both in place of Si. It is negative where the dopant prefers the interface, which reaches from about 3.6 Å under the boundary to 3.3 Å over it. The boundary is the height at which Si, below, meets WSi₂. The energies in sites count from that lowest site at the interface. Every cell is neutral and has one dopant, so in an interior too the dopants form a sheet. Its carriers can pass to the other side, 1 to 2 nm away, so that reference isn't a bulk crystal's at a set Fermi level. The shift is the doped cell's barrier for electrons less the clean cell's, from the electrostatic potential at the deep atoms of each side, so that it includes any band bending in the first 1 to 2 nm. The barrier for holes changes by as much the other way. A barrier lies between the Fermi level and a band edge of bulk Si, and is negative where the Fermi level is in that band. Bi was also tried in place of W or as an interstitial, with DFT only where the potential put that near the lowest. Sites that replace different atoms are compared at the chemical potentials that the crystals Si and WSi₂ set.", "warnings": ["Some of these results are doubtful; see the notes after them."], "dopant_density_in_1e14_per_cm2": 1.12, "segregation_energy_eV": {"from the interior of Si": {"r2SCAN": -0.93, "HSE06": -0.97}, "from the interior of WSi₂": {"r2SCAN": -3.76, "HSE06": -3.65}}, "electron_barrier_shift_eV": {"r2SCAN": -0.12, "HSE06": -0.19}, "lowest_site_at_the_interface": {"relaxed_in": "r2SCAN", "place": "the first atomic layer of Si", "sort": "in place of Si", "height_over_the_boundary_A": -0.4, "neighbours": "2 Si at 2.61 to 2.64 Å and 1 W at 2.71 Å", "replaces_atom": 190}, "partition_energy_eV": {"inside WSi₂ less inside Si": {"r2SCAN": 2.83, "HSE06": 2.69}}, "barriers_eV": {"r2SCAN": {"clean": {"for electrons": 0.59, "for holes": 0.19}, "doped": {"for electrons": 0.47, "for holes": 0.31}}, "HSE06": {"clean": {"for electrons": 0.83, "for holes": 0.32}, "doped": {"for electrons": 0.64, "for holes": 0.51}}}, "at_a_lower_density_in_r2SCAN": {"dopant_density_in_1e14_per_cm2": 0.56, "segregation_energy_eV": {"from the interior of Si": -0.85, "from the interior of WSi₂": -3.71}, "electron_barrier_shift_eV": -0.07, "neighbours_at_the_interface": "2 Si at 2.62 to 2.64 Å and 1 W at 2.69 Å"}, "sites": [{"relaxed_in": "r2SCAN", "place": "the interior of Si", "sort": "in place of Si", "height_over_the_boundary_A": -13.7, "neighbours": "4 Si at 2.63 to 2.64 Å", "replaces_atom": 64, "counts_as_the_interface": false, "energy_eV": {"r2SCAN": 0.93, "HSE06": 0.97}, "raises_the_upper_ends_levels_against_the_lowers_by_eV": {"r2SCAN": 0.66}}, {"relaxed_in": "r2SCAN", "place": "the seventh atomic layer of Si", "sort": "in place of Si", "height_over_the_boundary_A": -8.3, "neighbours": "4 Si at 2.62 to 2.64 Å", "replaces_atom": 108, "counts_as_the_interface": false, "energy_eV": {"r2SCAN": 0.76}, "raises_the_upper_ends_levels_against_the_lowers_by_eV": {"r2SCAN": 0.62}}, {"relaxed_in": "r2SCAN", "place": "the third atomic layer of Si", "sort": "in place of Si", "height_over_the_boundary_A": -2.8, "neighbours": "4 Si at 2.61 to 2.71 Å", "replaces_atom": 118, "counts_as_the_interface": true, "energy_eV": {"r2SCAN": 0.3, "HSE06": 0.43}, "electron_barrier_shift_eV": {"r2SCAN": -0.2, "HSE06": -0.25}}, {"relaxed_in": "r2SCAN", "place": "the second atomic layer of Si", "sort": "in place of Si", "height_over_the_boundary_A": -1.4, "neighbours": "4 Si at 2.61 to 2.75 Å", "replaces_atom": 113, "counts_as_the_interface": true, "energy_eV": {"r2SCAN": 0.09}, "electron_barrier_shift_eV": {"r2SCAN": -0.13}}, {"relaxed_in": "r2SCAN", "place": "the second atomic layer of Si", "sort": "in place of Si", "height_over_the_boundary_A": -1.3, "neighbours": "4 Si at 2.65 to 2.75 Å", "replaces_atom": 119, "largest_move_of_another_atom_A": 0.6, "counts_as_the_interface": true, "energy_eV": {"r2SCAN": 0.02, "HSE06": 0.01}, "electron_barrier_shift_eV": {"r2SCAN": -0.22, "HSE06": -0.32}}, {"relaxed_in": "r2SCAN", "place": "the first atomic layer of Si", "sort": "in place of Si", "height_over_the_boundary_A": -0.4, "neighbours": "2 Si at 2.61 to 2.64 Å and 1 W at 2.71 Å", "replaces_atom": 190, "counts_as_the_interface": true, "energy_eV": {"r2SCAN": 0.0, "HSE06": 0.0}, "electron_barrier_shift_eV": {"r2SCAN": -0.12, "HSE06": -0.19}}, {"relaxed_in": "r2SCAN", "place": "the first atomic layer of Si", "sort": "in place of Si", "height_over_the_boundary_A": -0.3, "neighbours": "3 Si at 2.60 to 2.89 Å and 1 W at 2.79 Å", "replaces_atom": 131, "counts_as_the_interface": true, "energy_eV": {"r2SCAN": 0.07}, "electron_barrier_shift_eV": {"r2SCAN": -0.16}}, {"relaxed_in": "r2SCAN", "place": "the interior of WSi₂", "sort": "in place of Si", "height_over_the_boundary_A": 8.9, "neighbours": "5 Si at 2.64 to 2.78 Å and 5 W at 2.66 to 2.75 Å", "replaces_atom": 230, "counts_as_the_interface": false, "energy_eV": {"r2SCAN": 3.76, "HSE06": 3.65}}], "change_in_an_electrons_potential_energy": {"about": "In r²SCAN, with the dopant on that lowest site: the median over the other atoms in slices of 4 Å, against the deep atoms of Si.", "height_over_the_boundary_A": [-29, -26, -22, -18, -14, -10, -6, -2, 2, 6, 10, 15], "eV": [0.0, 0.0, 0.0, 0.0, 0.0, -0.01, -0.01, -0.02, 0.08, 0.1, 0.11, 0.13]}, "structures": {"about": "Cartesian positions in Å, both relaxed in r²SCAN. The doped one has the lowest site at the interface, and began from PET-MAD's relaxed structure. Atoms count from 1.", "cell": [[-7.6993, 0.0, 0.0], [-3.8496, -11.5489, 0.0], [0.0, 0.0, 58.7165]], "boundary_z": 36.51, "held_atoms": [1, 2, 9, 10, 17, 18, 25, 26, 33, 34, 41, 42, 49, 50, 51, 52, 53, 54, 55, 56, 57, 58, 59, 60, 196, 198, 199, 200, 201, 202, 208, 210, 211, 212, 213, 214, 220, 222, 223, 224, 225, 226, 232, 234, 235, 236, 237, 238, 244, 246, 247, 248, 249, 250], "clean": ["Si -3.859 -9.932 7.873", "Si -5.785 -1.885 9.159", "Si -9.632 -11.513 10.518", "Si -3.857 -3.852 11.878", "Si -3.856 -1.927 13.238", "Si -1.930 -5.773 14.601", "Si -1.929 -3.848 15.961", "Si -7.703 -7.699 17.323", "Si -3.859 -6.082 7.873", "Si -9.634 -9.584 9.159", "Si -9.632 -7.663 10.518", "Si -3.857 -0.002 11.878", "Si -7.705 -9.626 13.239", "Si -1.930 -1.924 14.600", "Si -1.929 0.001 15.960", "Si -7.703 -3.848 17.323", "Si -7.709 -9.932 7.874", "Si -1.935 -1.885 9.159", "Si -5.782 -11.513 10.518", "Si -7.707 -3.852 11.878", "Si -7.705 -1.927 13.238", "Si -5.780 -5.773 14.601", "Si -5.778 -3.848 15.961", "Si -3.853 -7.699 17.323", "Si -7.709 -6.082 7.873", "Si -5.784 -9.584 9.159", "Si -5.782 -7.664 10.518", "Si -0.007 -0.002 11.878", "Si -3.856 -9.626 13.239", "Si -5.780 -1.924 14.599", "Si -5.779 0.001 15.960", "Si -3.853 -3.848 17.323", "Si -7.709 -2.233 7.873", "Si -5.784 -5.735 9.158", "Si -5.783 -3.814 10.518", "Si -3.857 -7.701 11.878", "Si -3.856 -5.776 13.239", "Si -9.630 -9.623 14.600", "Si -9.628 -7.698 15.961", "Si -3.853 0.001 17.321", "Si -3.860 -2.232 7.873", "Si -1.935 -5.735 9.158", "Si -1.933 -3.814 10.518", "Si -7.707 -7.701 11.878", "Si -7.705 -5.776 13.239", "Si -5.780 -9.623 14.600", "Si -5.778 -7.698 15.961", "Si -0.004 0.000 17.322", "H -3.859 -11.405 7.671", "H -3.859 -9.365 6.501", "H -3.859 -5.514 6.500", "H -3.860 -7.555 7.669", "H -7.709 -9.366 6.501", "H -7.709 -11.405 7.672", "H -7.709 -7.556 7.669", "H -7.709 -5.515 6.500", "H -7.709 -3.706 7.670", "H -7.709 -1.666 6.500", "H -3.860 -1.665 6.500", "H -3.859 -3.705 7.670", "Si -7.701 -5.773 18.683", "Si -5.776 -9.625 20.045", "Si -5.774 -7.700 21.403", "Si -3.850 -11.547 22.775", "Si -3.846 -9.618 24.134", "Si -5.771 -1.928 25.496", "Si -9.614 -11.547 26.852", "Si -3.850 -3.865 28.211", "Si -7.701 -1.923 18.684", "Si -5.776 -5.773 20.045", "Si -5.775 -3.847 21.405", "Si -3.849 -7.701 22.763", "Si -3.850 -5.778 24.123", "Si -9.616 -9.620 25.493", "Si -9.612 -7.689 26.847", "Si -7.691 -11.539 28.219", "Si -3.852 -5.773 18.683", "Si -9.626 -9.625 20.045", "Si -9.624 -7.700 21.402", "Si -3.848 0.000 22.772", "Si -7.694 -9.620 24.129", "Si -1.924 -1.926 25.498", "Si -5.771 -11.540 26.851", "Si -7.697 -3.874 28.206", "Si -3.852 -1.922 18.684", "Si -1.926 -5.773 20.045", "Si -1.926 -3.848 21.406", "Si -7.699 -7.699 22.763", "Si -7.699 -5.773 24.119", "Si -5.772 -9.613 25.496", "Si -5.778 -7.687 26.862", "Si -3.843 -11.544 28.205", "Si -7.701 -9.625 18.683", "Si -1.927 -1.923 20.046", "Si -1.924 0.001 21.410", "Si -7.699 -3.845 22.766", "Si -7.698 -1.924 24.135", "Si -5.777 -5.778 25.481", "Si -5.772 -3.863 26.847", "Si -3.836 -7.678 28.200", "Si -3.852 -9.625 18.683", "Si -5.776 -1.921 20.046", "Si -9.624 -11.547 21.411", "Si -3.850 -3.849 22.768", "Si -3.847 -1.927 24.133", "Si -1.922 -5.775 25.478", "Si -1.925 -3.862 26.849", "Si -7.703 -7.688 28.235", "Si -3.843 -1.934 29.552", "Si -1.915 -5.759 30.998", "Si -1.865 -3.809 32.357", "Si -7.686 -7.743 33.698", "Si -7.615 -5.819 35.029", "Si -5.830 -9.978 36.377", "Si -7.712 -9.616 29.594", "Si -1.910 -1.951 30.899", "Si -1.946 -0.008 32.196", "Si -7.570 -3.871 33.666", "Si -7.629 -1.985 35.102", "Si -7.695 -1.941 29.536", "Si -5.743 -5.791 30.966", "Si -5.698 -3.829 32.271", "Si -3.848 -7.702 33.745", "Si -3.809 -5.706 35.059", "Si -9.666 -10.299 36.232", "Si -3.846 -9.600 29.543", "Si -5.777 -1.930 30.890", "Si -5.871 -0.021 32.250", "Si -3.818 -3.772 33.709", "Si -3.863 -1.732 34.974", "Si -9.541 -5.638 36.378", "Si -3.825 -5.777 29.597", "Si -9.660 -9.606 30.946", "Si -9.631 -7.699 32.352", "Si -7.743 -11.502 33.479", "Si -7.717 -9.713 34.992", "Si -2.394 -0.835 36.584", "Si -7.690 -5.770 29.617", "Si -5.753 -9.601 30.909", "Si -5.754 -7.723 32.338", "Si -0.096 -0.054 33.645", "Si -3.905 -9.700 35.030", "Si -5.749 -1.143 36.285", "Si -4.733 -11.378 38.535", "W -2.192 -2.159 38.755", "Si -6.703 -10.239 40.854", "Si -3.483 -9.100 38.624", "W -4.146 -0.997 40.884", "Si -8.623 -9.089 43.136", "Si -5.411 -7.937 40.877", "W -9.902 -11.409 43.165", "Si -7.344 -6.800 43.137", "Si -4.757 -2.187 38.504", "W -6.052 -4.476 38.666", "Si -6.702 -0.994 40.865", "Si -7.362 -11.358 38.553", "W -7.973 -3.323 40.913", "Si -4.770 -11.390 43.148", "Si -9.256 -10.248 40.815", "W -2.205 -2.167 43.164", "Si -3.492 -9.110 43.139", "Si -4.733 -6.825 38.533", "W -6.044 -9.110 38.731", "Si -6.699 -5.640 40.864", "Si -3.510 -4.477 38.669", "W -7.990 -7.931 40.917", "Si -8.619 -4.470 43.154", "Si -5.409 -3.320 40.867", "W -9.910 -6.786 43.174", "Si -7.334 -2.177 43.144", "Si -8.592 -4.513 38.668", "W -9.892 -6.735 38.684", "Si -2.860 -3.321 40.901", "Si -7.336 -2.198 38.634", "W -4.142 -5.634 40.918", "Si -4.769 -2.151 43.139", "Si -1.560 -0.989 40.881", "W -6.057 -4.475 43.172", "Si -7.344 -11.418 43.130", "Si -8.620 -9.021 38.434", "W -9.916 -11.390 38.593", "Si -2.854 -7.940 40.876", "Si -7.331 -6.887 38.595", "W -4.119 -10.256 40.919", "Si -4.773 -6.778 43.153", "Si -9.274 -5.647 40.875", "W -6.057 -9.100 43.171", "Si -3.493 -4.490 43.149", "Si -1.346 -3.157 36.653", "Si -5.716 -5.312 36.401", "Si -2.846 -7.933 45.414", "W -4.130 -10.253 45.430", "Si -4.769 -6.777 47.685", "Si -9.265 -5.645 45.417", "W -6.054 -9.098 47.687", "Si -6.692 -5.619 49.948", "Si -3.489 -4.489 47.685", "W -7.977 -7.943 49.948", "Si -8.617 -4.464 52.216", "Si -5.412 -3.338 49.948", "W -9.902 -6.788 52.216", "Si -7.337 -2.183 52.217", "Si -6.697 -10.242 45.411", "W -4.129 -1.014 45.426", "Si -8.618 -9.087 47.683", "Si -5.417 -7.956 45.415", "W -9.903 -11.408 47.685", "Si -2.842 -7.928 49.948", "Si -7.339 -6.800 47.684", "W -4.127 -10.253 49.948", "Si -4.767 -6.774 52.216", "Si -9.262 -5.647 49.948", "W -6.052 -9.098 52.216", "Si -3.488 -4.493 52.217", "Si -2.845 -3.311 45.418", "W -4.131 -5.633 45.433", "Si -4.768 -2.155 47.685", "Si -1.564 -1.023 45.417", "W -6.053 -4.477 47.687", "Si -6.692 -0.999 49.948", "Si -7.339 -11.420 47.685", "W -7.977 -3.323 49.948", "Si -4.767 -11.393 52.216", "Si -9.262 -10.267 49.948", "W -2.203 -2.168 52.216", "Si -3.488 -9.112 52.217", "Si -6.694 -1.000 45.411", "W -7.981 -3.321 45.428", "Si -4.769 -11.395 47.685", "Si -9.264 -10.264 45.411", "W -2.204 -2.167 47.687", "Si -6.692 -10.238 49.948", "Si -3.489 -9.110 47.686", "W -4.127 -1.014 49.948", "Si -8.617 -9.083 52.216", "Si -5.412 -7.957 49.948", "W -9.902 -11.408 52.216", "Si -7.337 -6.802 52.217", "Si -6.695 -5.622 45.413", "W -7.981 -7.943 45.430", "Si -8.618 -4.466 47.685", "Si -5.414 -3.333 45.413", "W -9.903 -6.788 47.688", "Si -2.842 -3.309 49.948", "Si -7.338 -2.179 47.685", "W -4.127 -5.633 49.948", "Si -4.767 -2.154 52.216", "Si -1.563 -1.028 49.948", "W -6.052 -4.478 52.216", "Si -7.337 -11.422 52.217"], "doped": ["Si -3.859 -9.932 7.739", "Si -5.785 -1.885 9.024", "Si -9.634 -11.514 10.384", "Si -3.860 -3.854 11.745", "Si -3.860 -1.930 13.105", "Si -1.936 -5.778 14.468", "Si -1.936 -3.853 15.829", "Si -7.711 -7.706 17.191", "Si -3.859 -6.082 7.738", "Si -9.634 -9.584 9.024", "Si -9.634 -7.664 10.384", "Si -3.860 -0.004 11.744", "Si -7.710 -9.629 13.106", "Si -1.936 -1.928 14.467", "Si -1.936 -0.004 15.828", "Si -7.711 -3.855 17.191", "Si -7.709 -9.932 7.739", "Si -1.935 -1.885 9.024", "Si -5.785 -11.514 10.384", "Si -7.710 -3.854 11.744", "Si -7.710 -1.930 13.105", "Si -5.785 -5.778 14.468", "Si -5.786 -3.853 15.829", "Si -3.861 -7.706 17.191", "Si -7.709 -6.082 7.738", "Si -5.784 -9.584 9.024", "Si -5.785 -7.664 10.384", "Si -0.010 -0.004 11.744", "Si -3.860 -9.629 13.106", "Si -5.785 -1.928 14.467", "Si -5.786 -0.004 15.829", "Si -3.861 -3.854 17.191", "Si -7.709 -2.233 7.739", "Si -5.784 -5.735 9.024", "Si -5.785 -3.815 10.384", "Si -3.860 -7.704 11.745", "Si -3.860 -5.779 13.106", "Si -9.635 -9.628 14.467", "Si -9.635 -7.704 15.829", "Si -3.861 -0.006 17.190", "Si -3.860 -2.232 7.739", "Si -1.935 -5.735 9.024", "Si -1.935 -3.815 10.384", "Si -7.710 -7.704 11.745", "Si -7.710 -5.779 13.106", "Si -5.785 -9.628 14.467", "Si -5.786 -7.704 15.829", "Si -0.012 -0.007 17.191", "H -3.859 -11.405 7.536", "H -3.859 -9.365 6.366", "H -3.859 -5.514 6.366", "H -3.860 -7.555 7.534", "H -7.709 -9.365 6.366", "H -7.709 -11.405 7.537", "H -7.709 -7.555 7.534", "H -7.709 -5.515 6.365", "H -7.709 -3.706 7.536", "H -7.709 -1.666 6.366", "H -3.860 -1.665 6.366", "H -3.859 -3.705 7.535", "Si -7.711 -5.781 18.551", "Si -5.787 -9.634 19.915", "Si -5.787 -7.707 21.272", "Si -3.863 -11.558 22.645", "Si -3.863 -9.628 24.002", "Si -5.786 -1.941 25.366", "Si -9.633 -11.553 26.710", "Si -3.871 -3.878 28.089", "Si -7.711 -1.931 18.554", "Si -5.787 -5.781 19.912", "Si -5.787 -3.858 21.275", "Si -3.863 -7.710 22.633", "Si -3.865 -5.790 23.998", "Si -9.632 -9.626 25.358", "Si -9.630 -7.704 26.726", "Si -7.712 -11.554 28.076", "Si -3.861 -5.780 18.551", "Si -9.636 -9.634 19.915", "Si -9.637 -7.708 21.272", "Si -3.861 -0.011 22.643", "Si -7.708 -9.629 23.998", "Si -1.939 -1.945 25.366", "Si -5.789 -11.561 26.714", "Si -7.711 -3.884 28.086", "Si -3.862 -1.930 18.554", "Si -1.937 -5.782 19.913", "Si -1.938 -3.859 21.276", "Si -7.712 -7.708 22.633", "Si -7.715 -5.785 23.994", "Si -5.788 -9.628 25.367", "Si -5.795 -7.705 26.738", "Si -3.859 -11.558 28.063", "Si -7.711 -9.632 18.553", "Si -1.937 -1.932 19.916", "Si -1.936 -0.009 21.280", "Si -7.712 -3.858 22.636", "Si -7.712 -1.938 24.004", "Si -5.793 -5.793 25.357", "Si -5.790 -3.876 26.721", "Si -3.857 -7.700 28.082", "Si -3.862 -9.632 18.553", "Si -5.786 -1.931 19.916", "Si -9.636 -11.557 21.281", "Si -3.864 -3.863 22.638", "Si -3.863 -1.941 24.002", "Si -1.939 -5.787 25.357", "Si -1.942 -3.874 26.729", "Si -7.720 -7.708 28.114", "Si -3.878 -1.937 29.420", "Si -1.936 -5.777 30.866", "Si -1.889 -3.775 32.158", "Si -7.739 -7.823 33.554", "Si -7.898 -5.845 34.759", "Si -5.843 -9.946 36.334", "Si -7.726 -9.645 29.464", "Si -1.933 -1.920 30.735", "Si -1.970 -0.024 32.104", "Si -7.645 -3.848 33.513", "Si -7.677 -2.017 35.043", "Si -7.701 -1.943 29.407", "Si -5.762 -5.807 30.855", "Si -5.719 -3.849 32.173", "Si -3.841 -7.792 33.594", "Si -3.599 -5.752 34.772", "Si -9.683 -10.338 36.174", "Si -3.874 -9.631 29.418", "Si -5.797 -1.943 30.790", "Si -5.888 -0.047 32.175", "Si -3.790 -3.745 33.562", "Si -3.864 -1.750 34.938", "Si -9.589 -5.645 36.370", "Si -3.849 -5.794 29.474", "Si -9.679 -9.668 30.802", "Si -9.651 -7.758 32.175", "Si -7.758 -11.529 33.417", "Si -7.733 -9.737 34.937", "Si -2.412 -0.811 36.565", "Si -7.705 -5.786 29.495", "Si -5.778 -9.627 30.799", "Si -5.778 -7.743 32.224", "Si -0.126 -0.086 33.567", "Si -3.918 -9.738 34.966", "Si -5.781 -1.163 36.230", "Si -4.725 -11.376 38.512", "W -2.185 -2.164 38.732", "Si -6.699 -10.239 40.842", "Si -3.480 -9.101 38.598", "W -4.137 -0.997 40.877", "Si -8.619 -9.088 43.134", "Si -5.407 -7.942 40.878", "W -9.897 -11.407 43.159", "Si -7.340 -6.802 43.143", "Si -4.755 -2.174 38.525", "W -6.049 -4.457 38.729", "Si -6.696 -0.990 40.861", "Si -7.370 -11.353 38.519", "W -7.971 -3.320 40.914", "Si -4.766 -11.387 43.142", "Si -9.252 -10.252 40.807", "W -2.200 -2.162 43.161", "Si -3.487 -9.110 43.134", "Si -4.734 -6.819 38.578", "W -6.041 -9.113 38.712", "Si -6.697 -5.642 40.885", "Si -3.500 -4.474 38.678", "W -7.985 -7.934 40.910", "Si -8.616 -4.468 43.154", "Si -5.402 -3.311 40.888", "W -9.906 -6.786 43.169", "Si -7.331 -2.173 43.146", "Si -8.577 -4.493 38.662", "W -9.886 -6.728 38.675", "Si -2.850 -3.316 40.897", "Si -7.331 -2.187 38.637", "W -4.135 -5.633 40.921", "Si -4.763 -2.146 43.141", "Si -1.556 -0.988 40.869", "W -6.053 -4.474 43.169", "Si -7.338 -11.416 43.129", "Si -8.614 -9.020 38.445", "W -9.913 -11.394 38.573", "Si -2.848 -7.938 40.867", "Si -7.321 -6.878 38.610", "W -4.115 -10.255 40.903", "Si -4.768 -6.779 43.155", "Si -9.266 -5.646 40.870", "W -6.054 -9.099 43.164", "Si -3.489 -4.487 43.152", "Si -1.436 -3.164 36.596", "Bi -5.748 -5.162 36.134", "Si -2.843 -7.932 45.412", "W -4.126 -10.251 45.425", "Si -4.768 -6.776 47.685", "Si -9.262 -5.644 45.417", "W -6.052 -9.098 47.685", "Si -6.692 -5.619 49.948", "Si -3.487 -4.489 47.686", "W -7.977 -7.943 49.948", "Si -8.617 -4.464 52.216", "Si -5.412 -3.338 49.948", "W -9.902 -6.788 52.216", "Si -7.337 -2.183 52.217", "Si -6.693 -10.241 45.410", "W -4.125 -1.012 45.423", "Si -8.617 -9.086 47.684", "Si -5.414 -7.956 45.414", "W -9.901 -11.407 47.684", "Si -2.842 -7.928 49.948", "Si -7.338 -6.800 47.684", "W -4.127 -10.253 49.948", "Si -4.767 -6.774 52.216", "Si -9.262 -5.647 49.948", "W -6.052 -9.098 52.216", "Si -3.488 -4.493 52.217", "Si -2.841 -3.309 45.418", "W -4.128 -5.631 45.429", "Si -4.766 -2.154 47.686", "Si -1.560 -1.022 45.415", "W -6.052 -4.477 47.685", "Si -6.692 -0.999 49.948", "Si -7.336 -11.419 47.685", "W -7.977 -3.323 49.948", "Si -4.767 -11.393 52.216", "Si -9.262 -10.267 49.948", "W -2.203 -2.168 52.216", "Si -3.488 -9.112 52.217", "Si -6.690 -0.997 45.410", "W -7.977 -3.321 45.425", "Si -4.766 -11.394 47.685", "Si -9.261 -10.263 45.410", "W -2.202 -2.167 47.684", "Si -6.692 -10.238 49.948", "Si -3.487 -9.110 47.685", "W -4.127 -1.014 49.948", "Si -8.617 -9.083 52.216", "Si -5.412 -7.957 49.948", "W -9.902 -11.408 52.216", "Si -7.337 -6.802 52.217", "Si -6.693 -5.621 45.415", "W -7.978 -7.943 45.427", "Si -8.616 -4.465 47.685", "Si -5.410 -3.330 45.417", "W -9.902 -6.787 47.685", "Si -2.842 -3.309 49.948", "Si -7.336 -2.178 47.685", "W -4.127 -5.633 49.948", "Si -4.767 -2.154 52.216", "Si -1.563 -1.028 49.948", "W -6.052 -4.478 52.216", "Si -7.337 -11.422 52.217"]}, "notes_on_the_results": {"warnings": ["In r²SCAN a site about halfway to the interior of Si differs from the like site there by −0.17 eV, so that reference depends on its depth or its neighbours."]}, "run_times": ["r²SCAN relaxation in our DFT code, 30 runs (250 atoms): 303 to 891 s each on 16 vCPUs (AMD EPYC).", "search of the dopant's sites with the learned potential PET-MAD (250 atoms): 1,034 s on 16 vCPUs (AMD EPYC).", "r²SCAN single point in our DFT code, 15 runs (250 atoms): 71 to 878 s each on 16 vCPUs (AMD EPYC).", "r²SCAN single point in our DFT code, 13 runs (250 to 500 atoms): 241 to 952 s each on 32 vCPUs (AMD EPYC).", "run in our DFT code that needed a larger machine (250 atoms): 380 s on 16 vCPUs (AMD EPYC).", "HSE06 single point in our DFT code, 11 runs (250 atoms): 139 to 557 s each on 32 vCPUs (AMD EPYC).", "HSE06 single point in our DFT code (250 atoms): 229 s on 16 vCPUs (AMD EPYC).", "HSE06 single point in our DFT code, 3 runs (250 atoms): 3,525 to 4,690 s each on 60 vCPUs (AMD EPYC, Intel Xeon).", "r²SCAN relaxation in our DFT code, 4 runs (500 atoms): 654 to 831 s each on 32 vCPUs (AMD EPYC).", "r²SCAN band edges of a bulk crystal in our DFT code, 2 runs (2 atoms): 5 s each on 16 vCPUs (AMD EPYC).", "HSE06 band edges of a bulk crystal in our DFT code (2 atoms): 7 s on 16 vCPUs (AMD EPYC)."]}